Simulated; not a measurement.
{"material": "amorphous Hf₀.₅Si₀.₅O₁.₂₂N₀.₅₂ on 4H-SiC", "family": "amorphous insulators on GaN and silicon carbide", "design": {"channel": "4H-SiC", "host": "Si", "guest": "Hf", "share": 0.5, "nitrogen": 0.3}, "what": "one cell of amorphous Hf₀.₅Si₀.₅O₁.₂₂N₀.₅₂", "formula": "Hf21N22O51Si21", "method": "Quenched from the melt with the learned potential PET-MAD, which also gave the vibrations, and relaxed with its cell in r²SCAN (our DFT code). The gap with vibrations is from one snapshot, so its difference from the gap at rest is noisy. A gap is at Γ. It passes over one filled level for every 20 anions, and up to as many empty ones that are spread over fewer than ten atoms. The optical permittivity is from r²SCAN in VASP.", "check_against_measurements": {"summary": "Barriers for holes were compared with 18 photoemission values from three groups, mostly of simple oxides on GaN. A change of insulator within one group's values was 0.63 eV off, against 1.03 eV for predicting no change, but among the metal oxides alone it was hardly better than predicting no change. Barriers for electrons failed the same check (1.6 eV off, no better than no change), and oxynitrides, the interface's own dipole and the other properties are unchecked.", "properties": {"barrier for holes": {"bar": "missed, with an error in a change of 0.63 eV, where 0.5 was allowed and predicting no change gives 1.03", "least_change_taken_as_resolved": "0.65 eV"}}, "failed": {"barrier for electrons": "an error in a change of 1.63 eV, against a bar of 0.50 and 1.60 for predicting no change"}}, "known_limit": "Against 12 measured cases on GaN and SiC, ten of this method's conduction edges were within about 0.8 eV, as often high as low. MgO's was about 3 eV too low, and that of an oxide of Al and Ti 1.5 eV too high. So a change in the barrier for electrons between insulators was no better than predicting none.", "caveats": ["By our own rule, a cell is partly crystallised if its cations' strongest Bragg peak is over half a perfect crystal's. Glassy ones have 0.15 to 0.4 of it, and some lie between.", "The hybrid's gaps of these glasses can miss those of real films by about 2 eV either way. Silica's is 9.9 eV against a measured 8.9 (Afanas'ev and Stesmans, 2000), and MgO's barriers on GaN are 2.3 eV for holes and 0.1 for electrons, against a measured 1.2 and 2.8 (Supardan and colleagues, 2019)."], "quench_ps": 13.8, "partly_crystallised": false, "density_g_cm3": 5.724, "optical_permittivity_zz": 3.509, "gap_ev": {"r2scan": 3.88, "hse06": 4.786, "dielectric_dependent_pbe0": 5.827, "dielectric_dependent_pbe0_with_vibrations": 5.437}, "cations": {"Hf": {"anions_around": 5.81, "median_bond_angstrom": 2.112}, "Si": {"anions_around": 4.0, "median_bond_angstrom": 1.65}}, "largest_force_left_ev_angstrom": 0.035, "structure_from_learned_potential": {"lattice_angstrom": [[11.648, 0.0, 0.0], [0.0, 11.648, 0.0], [0.0, 0.0, 11.648]], "sites_fractional": [["Hf", 0.7132, 0.2464, 0.8806], ["O", 0.3324, 0.1091, 0.414], ["O", 0.788, 0.173, 0.2852], ["O", 0.407, 0.2536, 0.8483], ["N", 0.2541, 0.6775, 0.683], ["O", 0.2504, 0.9342, 0.0764], ["Hf", 0.5408, 0.7739, 0.3112], ["Hf", 0.9554, 0.4306, 0.9093], ["N", 0.0908, 0.6617, 0.256], ["Si", 0.9901, 0.9865, 0.2977], ["N", 0.2022, 0.135, 0.7186], ["O", 0.0427, 0.3451, 0.6027], ["Si", 0.4499, 0.138, 0.9147], ["Si", 0.3581, 0.5716, 0.686], ["O", 0.0942, 0.4255, 0.0466], ["O", 0.7219, 0.5879, 0.9113], ["O", 0.6788, 0.931, 0.0791], ["Si", 0.916, 0.0681, 0.0637], ["O", 0.4599, 0.313, 0.4335], ["O", 0.6399, 0.6434, 0.6634], ["Si", 0.6896, 0.468, 0.9793], ["Hf", 0.109, 0.5974, 0.0898], ["N", 0.7136, 0.4632, 0.3194], ["O", 0.3345, 0.7192, 0.3197], ["Hf", 0.8968, 0.3966, 0.6547], ["Hf", 0.4932, 0.3715, 0.7643], ["O", 0.1438, 0.5455, 0.4631], ["N", 0.9316, 0.5313, 0.7615], ["O", 0.0178, 0.7442, 0.791], ["N", 0.4296, 0.1575, 0.6105], ["O", 0.1963, 0.1316, 0.164], ["N", 0.514, 0.6009, 0.2648], ["O", 0.2538, 0.295, 0.5047], ["O", 0.9279, 0.5588, 0.3881], ["Si", 0.3359, 0.074, 0.6914], ["Si", 0.0517, 0.6252, 0.392], ["O", 0.7109, 0.6839, 0.2149], ["N", 0.2925, 0.6106, 0.1271], ["O", 0.1713, 0.8995, 0.8601], ["Hf", 0.1849, 0.3071, 0.6843], ["Hf", 0.7828, 0.8397, 0.1614], ["O", 0.8184, 0.0812, 0.9623], ["Si", 0.098, 0.1617, 0.0694], ["N", 0.3207, 0.4291, 0.6671], ["N", 0.4538, 0.5586, 0.7975], ["N", 0.4167, 0.6069, 0.5503], ["Si", 0.5143, 0.9291, 0.792], ["Hf", 0.3654, 0.7979, 0.5837], ["O", 0.1131, 0.921, 0.2924], ["O", 0.6033, 0.7109, 0.4693], ["Hf", 0.2041, 0.7953, 0.2274], ["Hf", 0.1347, 0.9695, 0.7104], ["Si", 0.2161, 0.8459, 0.9741], ["Si", 0.4731, 0.7915, 0.0203], ["O", 0.3147, 0.414, 0.9738], ["Hf", 0.5929, 0.685, 0.8279], ["N", 0.7432, 0.7899, 0.7941], ["O", 0.8666, 0.3019, 0.7927], ["Si", 0.9182, 0.216, 0.2637], ["Si", 0.372, 0.2186, 0.489], ["Hf", 0.6067, 0.1095, 0.6232], ["O", 0.5116, 0.6573, 0.9965], ["Hf", 0.7225, 0.9285, 0.9131], ["O", 0.0008, 0.1226, 0.3329], ["O", 0.3882, 0.1126, 0.0385], ["O", 0.9557, 0.5874, 0.9917], ["O", 0.1289, 0.7735, 0.0578], ["N", 0.4975, 0.8213, 0.6924], ["O", 0.0437, 0.0494, 0.0023], ["N", 0.55, 0.8548, 0.9148], ["N", 0.6446, 0.9951, 0.7579], ["O", 0.539, 0.0787, 0.3348], ["N", 0.9051, 0.9722, 0.177], ["N", 0.2861, 0.9446, 0.6324], ["O", 0.5869, 0.1426, 0.9401], ["O", 0.8022, 0.3797, 0.9882], ["Si", 0.6477, 0.5576, 0.2264], ["N", 0.6056, 0.3866, 0.8968], ["O", 0.5907, 0.4641, 0.5606], ["Si", 0.3042, 0.0519, 0.1286], ["Si", 0.1869, 0.3681, 0.9535], ["O", 0.1693, 0.2324, 0.975], ["O", 0.3271, 0.4802, 0.3166], ["O", 0.1886, 0.6105, 0.9177], ["Si", 0.8502, 0.4457, 0.3712], ["O", 0.4779, 0.8224, 0.152], ["O", 0.9118, 0.9218, 0.3965], ["O", 0.6761, 0.202, 0.4898], ["O", 0.6774, 0.8858, 0.3015], ["O", 0.8384, 0.7876, 0.5633], ["N", 0.1194, 0.3983, 0.827], ["O", 0.6429, 0.4912, 0.1049], ["O", 0.4357, 0.89, 0.4231], ["Hf", 0.6859, 0.8326, 0.6237], ["Hf", 0.354, 0.5784, 0.962], ["O", 0.0166, 0.9287, 0.5974], ["N", 0.9639, 0.201, 0.1218], ["Si", 0.369, 0.5944, 0.2505], ["N", 0.4134, 0.0333, 0.814], ["Hf", 0.6995, 0.0457, 0.372], ["O", 0.341, 0.779, 0.9601], ["Hf", 0.8726, 0.6943, 0.8657], ["Hf", 0.2925, 0.4683, 0.4789], ["Si", 0.5639, 0.6036, 0.5532], ["Hf", 0.1122, 0.6109, 0.7649], ["N", 0.6733, 0.9784, 0.5273], ["O", 0.8448, 0.8103, 0.9955], ["O", 0.038, 0.7417, 0.4695], ["O", 0.8128, 0.3966, 0.5005], ["Hf", 0.6297, 0.3555, 0.4385], ["O", 0.6356, 0.2559, 0.7231], ["O", 0.3572, 0.9897, 0.2393], ["Si", 0.4192, 0.0161, 0.3603], ["Si", 0.9504, 0.8438, 0.5102], ["O", 0.9295, 0.3491, 0.3067]]}, "structure_after_r2scan": {"lattice_angstrom": [[11.545, 0.042, -0.097], [0.042, 11.539, 0.259], [-0.097, 0.259, 11.903]], "sites_fractional": [["Hf", 0.7131, 0.2442, 0.8796], ["O", 0.3275, 0.1161, 0.4086], ["O", 0.7896, 0.1686, 0.2835], ["O", 0.3998, 0.2494, 0.8444], ["N", 0.2513, 0.6779, 0.6853], ["O", 0.2504, 0.9315, 0.0808], ["Hf", 0.536, 0.7711, 0.3076], ["Hf", 0.9564, 0.4286, 0.9121], ["N", 0.0944, 0.6584, 0.2535], ["Si", 0.988, 0.983, 0.2962], ["N", 0.1954, 0.1325, 0.7151], ["O", 0.0388, 0.3594, 0.6148], ["Si", 0.4475, 0.1311, 0.9102], ["Si", 0.3567, 0.5723, 0.6866], ["O", 0.1022, 0.4222, 0.045], ["O", 0.7221, 0.5847, 0.9121], ["O", 0.6772, 0.9352, 0.0742], ["Si", 0.9151, 0.0712, 0.0658], ["O", 0.4528, 0.3202, 0.4444], ["O", 0.6388, 0.648, 0.6647], ["Si", 0.6896, 0.4627, 0.9819], ["Hf", 0.112, 0.5932, 0.0921], ["N", 0.718, 0.4601, 0.3182], ["O", 0.3424, 0.7199, 0.3063], ["Hf", 0.8902, 0.4079, 0.6595], ["Hf", 0.4908, 0.3724, 0.7697], ["O", 0.1516, 0.5462, 0.4633], ["N", 0.9287, 0.5365, 0.7691], ["O", 0.0182, 0.7519, 0.7931], ["N", 0.4261, 0.1465, 0.6079], ["O", 0.201, 0.1327, 0.1603], ["N", 0.5174, 0.5957, 0.2628], ["O", 0.2487, 0.2953, 0.5134], ["O", 0.9328, 0.5534, 0.3858], ["Si", 0.3299, 0.07, 0.6934], ["Si", 0.0555, 0.6226, 0.3886], ["O", 0.7125, 0.6827, 0.2122], ["N", 0.2958, 0.601, 0.1229], ["O", 0.1669, 0.9089, 0.8652], ["Hf", 0.1844, 0.3097, 0.6892], ["Hf", 0.7795, 0.841, 0.1605], ["O", 0.8187, 0.087, 0.9621], ["Si", 0.098, 0.1642, 0.0689], ["N", 0.3257, 0.4278, 0.6693], ["N", 0.4529, 0.5621, 0.7981], ["N", 0.4155, 0.613, 0.5543], ["Si", 0.5157, 0.9307, 0.7892], ["Hf", 0.3647, 0.803, 0.5864], ["O", 0.1121, 0.9157, 0.2936], ["O", 0.6026, 0.7108, 0.4638], ["Hf", 0.2021, 0.7969, 0.2229], ["Hf", 0.1262, 0.9644, 0.7093], ["Si", 0.2148, 0.8494, 0.9763], ["Si", 0.4759, 0.791, 0.0166], ["O", 0.3227, 0.4109, 0.9722], ["Hf", 0.5928, 0.6842, 0.8281], ["N", 0.7442, 0.7919, 0.7955], ["O", 0.8654, 0.3048, 0.7934], ["Si", 0.9196, 0.2143, 0.2616], ["Si", 0.3656, 0.2173, 0.4916], ["Hf", 0.6082, 0.1139, 0.6206], ["O", 0.5131, 0.6554, 0.9948], ["Hf", 0.7228, 0.9307, 0.9141], ["O", 0.0052, 0.1179, 0.3287], ["O", 0.3898, 0.1063, 0.0338], ["O", 0.9563, 0.5819, 0.9939], ["O", 0.1285, 0.7723, 0.0579], ["N", 0.4992, 0.8259, 0.6921], ["O", 0.0429, 0.0512, 0.0079], ["N", 0.5532, 0.8532, 0.9113], ["N", 0.6455, 0.9991, 0.7554], ["O", 0.5365, 0.0835, 0.3412], ["N", 0.9035, 0.9718, 0.1767], ["N", 0.2784, 0.9416, 0.638], ["O", 0.5863, 0.1344, 0.9331], ["O", 0.8031, 0.3729, 0.9874], ["Si", 0.6513, 0.5547, 0.2229], ["N", 0.6023, 0.3831, 0.9027], ["O", 0.5956, 0.4699, 0.5591], ["Si", 0.3073, 0.0501, 0.127], ["Si", 0.1924, 0.3692, 0.9519], ["O", 0.1671, 0.2319, 0.97], ["O", 0.3263, 0.4813, 0.3211], ["O", 0.1889, 0.6153, 0.9206], ["Si", 0.8546, 0.4399, 0.3729], ["O", 0.4825, 0.821, 0.1443], ["O", 0.9062, 0.9202, 0.3936], ["O", 0.676, 0.2091, 0.4896], ["O", 0.6722, 0.888, 0.2973], ["O", 0.8374, 0.781, 0.5624], ["N", 0.1251, 0.408, 0.8274], ["O", 0.6494, 0.4882, 0.1056], ["O", 0.4277, 0.8914, 0.4271], ["Hf", 0.6903, 0.835, 0.6278], ["Hf", 0.3552, 0.5784, 0.9614], ["O", 0.016, 0.9221, 0.5898], ["N", 0.9641, 0.2032, 0.1217], ["Si", 0.3713, 0.5901, 0.2459], ["N", 0.4088, 0.0282, 0.8151], ["Hf", 0.6993, 0.0417, 0.3714], ["O", 0.3407, 0.7832, 0.9605], ["Hf", 0.8752, 0.6971, 0.8703], ["Hf", 0.3013, 0.4668, 0.4812], ["Si", 0.5645, 0.6089, 0.5551], ["Hf", 0.1121, 0.6132, 0.77], ["N", 0.6783, 0.9839, 0.5295], ["O", 0.8422, 0.8105, 0.9984], ["O", 0.0353, 0.7381, 0.4616], ["O", 0.8158, 0.3955, 0.5015], ["Hf", 0.6271, 0.3633, 0.4398], ["O", 0.63, 0.2616, 0.7243], ["O", 0.3615, 0.9905, 0.2402], ["Si", 0.4151, 0.0202, 0.362], ["Si", 0.9486, 0.8381, 0.506], ["O", 0.9329, 0.3442, 0.3093]]}, "run_times": ["r²SCAN and HSE06 on the channel's crystal in our DFT code (8 atoms): 8 s on 16 vCPUs (Intel Xeon).", "melt, quench and vibrations of the glass with PET-MAD, 6 runs (115 atoms): 854 to 1,051 s each on 4 vCPUs (Intel Xeon).", "r²SCAN relaxation of the glass in our DFT code, 6 runs (115 atoms): 236 to 653 s each on 16 vCPUs (AMD EPYC, Intel Xeon).", "levels of the glass in our DFT code, once with HSE06 and twice with dielectric-dependent PBE0, 6 runs (115 atoms): 371 to 862 s each on 16 vCPUs (AMD EPYC, Intel Xeon).", "melt and quench of the insulator on the channel with PET-MAD, 10 runs (288 atoms): 654 to 2,501 s each on 16 vCPUs (AMD EPYC, Intel Xeon).", "r²SCAN relaxation of the stack in our DFT code, 10 runs (384 atoms): 278 to 781 s each on 16 vCPUs (AMD EPYC, Intel Xeon)."]}